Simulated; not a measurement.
{"material": "amorphous Si₆₄Ti₂₅Al₁₁ oxide", "family": "silicate glasses and oxynitrides", "design": {"base": "Si", "second": "Ti", "second_percent": 25, "third": "Al", "third_percent": 11, "fourth": null, "fourth_percent": 0, "nitrogen": 0}, "nominal_atomic_percent": {"Al": 3.74, "O": 66.04, "Si": 21.73, "Ti": 8.49}, "method": "One cell of this glass, which learned potentials quenched from the melt and DFT then relaxed. One cell's values scatter about the glass's. Springs kept the hot anions from pairing. So fast a quench leaves more disorder than a real glass has, and the composition may really crystallise or unmix. VASP then calculated the cells in r²SCAN+rVV10 at one k-point, without spin. A cell counts as relaxed if no force is over 0.15 eV/Å. A learned potential proposes how the ions follow a strain or a field, and directions in which it slides are pinned. That can leave one cell's modulus a fifth too high. The moduli are Voigt's averages, an upper bound. Neighbours are counted within 1.32 times the cation's usual distance to its three nearest anions, and their means are over the cations. The mean bond length averages each kind of bond's median. The formation energy is from the elements' crystals and molecules, whose runs had their own cutoff and k-meshes, with no correction. The electrons' responses are plain r²SCAN's. The spectrum is of independent electrons on a finer mesh, with the empty bands raised by HSE06's shift. Tauc's line is fitted where α is 30,000 to 200,000 per cm, and no gap is given where it ends well below the cells' lowest transitions. The index is at 633 nm, from ε∞ in a finite field, with that spectrum's dispersion.", "check_against_measurements": {"summary": "Against measurements on dense films and bulk glasses of oxides and oxynitrides, this method's mean error, and its root-mean-square error in a change, were: density 1% low and 5% (45 cases); Young's modulus 18% low and 21% (29 cases); index 1% high and 3% (34 cases); dielectric constant κ 3% low and 37% (76 cases); Tauc gap 13% low and 23% (31 cases, and 1 with no value). Over amorphous materials of all sorts, they were 1% high and 2% for 50 bond lengths, and 1% high and 13% for 53 coordination numbers. No formation energy or thermal conductivity was compared.", "properties": {"density": {"bar": "met", "least_change_taken_as_resolved": "12%"}, "Young's modulus": {"bar": "missed, with an error in a change of 21% (23% among films), against a bar of 11% and 64% for predicting no change", "least_change_taken_as_resolved": "26%"}, "refractive index": {"bar": "missed, with an error in a change of 4.1% among films, against a bar of 3.5% and 19% for predicting no change", "least_change_taken_as_resolved": "7%"}, "dielectric constant κ": {"bar": "missed, with an error in a change of 37% (45% among films), against a bar of 15% and 90% for predicting no change", "least_change_taken_as_resolved": "45%"}, "Tauc gap": {"bar": "missed, with an error in a change of 23%, against a bar of 9% and 39% for predicting no change", "least_change_taken_as_resolved": "26%"}, "mean bond length": {"bar": "missed, with an error in a change of 2.7% among films, against a bar of 2% and 22% for predicting no change", "least_change_taken_as_resolved": "4%"}, "mean coordination number": {"bar": "missed, with an error in a change of 13% (15% among films), against a bar of 10% and 69% for predicting no change", "least_change_taken_as_resolved": "17%"}}}, "atoms_in_the_cell": {"Al": 4, "O": 68, "Si": 22, "Ti": 9}, "density_g_per_cm3": 2.451, "youngs_modulus_gpa": 65.514, "mean_coordination": 4.257, "mean_bond_length_angstrom": 1.711, "formation_energy_ev_per_atom": -3.027, "bulk_modulus_gpa": 45.091, "shear_modulus_gpa": 26.042, "failures": [], "structure_from_the_learned_potential": {"cubic_cell_side_angstrom": 11.543, "positions_angstrom": {"Al": [[5.772, 10.188, 3.474], [1.146, 5.586, 8.627], [6.001, 0.044, 5.55], [8.784, 0.256, 4.147]], "O": [[11.078, 2.161, 11.504], [5.557, 8.005, 11.029], [8.855, 9.985, 8.367], [10.234, 6.752, 6.5], [7.635, 3.624, 6.458], [9.761, 11.117, 11.155], [9.401, 2.837, 8.526], [6.699, 10.604, 6.876], [0.232, 9.139, 10.845], [0.255, 4.673, 0.383], [7.082, 11.291, 4.094], [9.578, 11.52, 2.499], [0.336, 0.119, 1.59], [6.03, 1.514, 11.246], [0.131, 2.584, 4.273], [9.808, 8.249, 4.238], [5.001, 4.907, 3.433], [9.054, 1.933, 4.464], [4.736, 2.268, 2.735], [2.568, 1.876, 4.025], [5.657, 6.664, 5.497], [2.598, 4.742, 8.957], [2.708, 5.447, 0.005], [7.227, 0.387, 9.154], [5.85, 1.601, 6.265], [4.558, 3.866, 10.502], [9.542, 10.649, 5.228], [1.818, 4.459, 3.562], [4.618, 11.541, 4.118], [1.139, 7.097, 7.613], [8.586, 5.492, 4.344], [7.859, 7.911, 6.461], [5.094, 4.071, 5.905], [0.456, 10.035, 8.519], [0.074, 10.245, 3.818], [10.54, 0.471, 8.94], [5.499, 8.113, 8.151], [1.736, 9.582, 1.43], [1.27, 2.652, 1.823], [10.707, 9.206, 1.639], [3.054, 0.268, 2.056], [5.826, 3.409, 8.292], [0.886, 6.569, 10.099], [3.269, 5.77, 5.299], [8.748, 0.774, 7.106], [4.671, 11.461, 9.572], [2.03, 11.532, 11.128], [2.035, 3.021, 10.889], [7.168, 3.778, 10.498], [7.645, 7.901, 9.591], [10.138, 4.006, 5.906], [5.517, 9.366, 5.013], [5.804, 9.37, 1.968], [0.831, 6.496, 5.036], [0.062, 8.9, 6.013], [11.262, 1.874, 6.834], [10.417, 8.154, 9.011], [11.243, 4.738, 8.318], [1.245, 4.09, 6.072], [5.858, 5.877, 9.451], [8.625, 5.846, 8.341], [6.524, 10.472, 11.22], [4.027, 9.924, 0.155], [6.933, 3.267, 3.832], [0.829, 7.16, 1.082], [6.338, 3.659, 1.351], [8.384, 2.025, 0.656], [2.706, 8.967, 9.422]], "Si": [[6.113, 0.209, 10.295], [1.456, 2.881, 3.39], [0.218, 7.317, 6.282], [10.012, 1.507, 7.842], [3.762, 1.102, 3.254], [1.17, 5.974, 0.05], [0.764, 3.119, 0.348], [4.81, 5.363, 5.003], [6.085, 7.473, 9.57], [10.936, 10.605, 2.415], [1.883, 11.186, 1.153], [6.092, 3.113, 6.734], [5.718, 3.557, 2.833], [7.853, 11.181, 7.856], [5.878, 4.276, 9.647], [11.488, 3.096, 5.805], [10.619, 9.539, 4.893], [3.011, 4.258, 10.434], [0.489, 8.713, 0.837], [6.997, 2.736, 0.188], [5.541, 9.38, 0.373], [1.809, 5.202, 4.996]], "Ti": [[8.94, 6.985, 5.179], [8.425, 3.562, 4.797], [9.61, 4.459, 7.758], [8.874, 7.676, 8.309], [10.402, 10.301, 9.486], [0.964, 8.481, 9.175], [9.872, 0.98, 0.633], [6.025, 8.242, 6.37], [3.256, 10.517, 10.211]]}}, "structure_relaxed_by_dft": {"cubic_cell_side_angstrom": 11.499, "positions_angstrom": {"Al": [[5.69, 10.201, 3.458], [1.182, 5.538, 8.559], [5.942, 11.441, 5.577], [8.729, 0.249, 4.119]], "O": [[11.029, 2.121, 11.358], [5.522, 7.941, 11.021], [8.867, 9.915, 8.365], [10.175, 6.735, 6.479], [7.609, 3.514, 6.468], [9.73, 11.029, 11.112], [9.381, 2.799, 8.543], [6.697, 10.521, 6.934], [0.293, 9.096, 10.774], [0.231, 4.653, 0.289], [7.037, 11.243, 4.096], [9.511, 11.454, 2.476], [0.293, 0.122, 1.536], [6.03, 1.507, 11.265], [0.088, 2.643, 4.254], [9.738, 8.198, 4.226], [5.055, 4.978, 3.447], [9.044, 1.915, 4.449], [4.616, 2.396, 2.674], [2.488, 1.842, 3.97], [5.628, 6.756, 5.495], [2.622, 4.685, 8.917], [2.715, 5.388, 0.015], [7.264, 0.381, 9.185], [5.761, 1.537, 6.244], [4.569, 3.813, 10.5], [9.494, 10.608, 5.205], [1.85, 4.446, 3.534], [4.572, 0.056, 3.974], [1.155, 7.04, 7.541], [8.467, 5.458, 4.38], [7.817, 7.923, 6.485], [5.118, 4.108, 5.912], [0.479, 9.951, 8.44], [0.063, 10.185, 3.774], [10.56, 0.441, 8.915], [5.478, 8.105, 8.169], [1.733, 9.573, 1.418], [1.157, 2.666, 1.798], [10.661, 9.147, 1.59], [3.018, 0.373, 1.91], [5.777, 3.337, 8.278], [0.956, 6.55, 10.023], [3.269, 5.774, 5.299], [8.74, 0.752, 7.101], [4.689, 11.45, 9.535], [1.969, 11.47, 10.993], [2.044, 2.966, 10.848], [7.174, 3.752, 10.454], [7.63, 7.854, 9.603], [10.076, 4.009, 5.925], [5.422, 9.525, 5.1], [5.733, 9.31, 1.996], [0.81, 6.473, 4.971], [0.062, 8.864, 5.974], [11.243, 1.884, 6.825], [10.41, 8.07, 8.986], [11.198, 4.732, 8.312], [1.24, 4.11, 6.062], [5.827, 5.83, 9.411], [8.529, 5.812, 8.267], [6.492, 10.412, 11.21], [3.992, 9.891, 0.121], [6.858, 3.182, 3.865], [0.861, 7.121, 1.063], [6.375, 3.692, 1.376], [8.386, 2.031, 0.69], [2.765, 8.93, 9.318]], "Si": [[6.114, 0.213, 10.298], [1.408, 2.889, 3.354], [0.206, 7.279, 6.232], [10.007, 1.484, 7.836], [3.707, 1.159, 3.152], [1.188, 5.941, 0.021], [0.731, 3.095, 0.29], [4.826, 5.409, 5.019], [6.07, 7.418, 9.569], [10.867, 10.546, 2.376], [1.847, 11.17, 1.074], [6.046, 3.048, 6.716], [5.698, 3.593, 2.837], [7.865, 11.123, 7.882], [5.867, 4.228, 9.614], [11.434, 3.116, 5.799], [10.564, 9.495, 4.863], [3.025, 4.199, 10.4], [0.51, 8.67, 0.82], [7.003, 2.742, 0.216], [5.496, 9.323, 0.395], [1.82, 5.2, 4.962]], "Ti": [[8.849, 6.957, 5.184], [8.368, 3.518, 4.799], [9.56, 4.425, 7.773], [8.852, 7.636, 8.302], [10.416, 10.221, 9.459], [1.037, 8.423, 9.103], [9.852, 0.96, 0.602], [6.003, 8.314, 6.419], [3.259, 10.498, 10.12]]}}, "run_times": ["melt and quench on the learned potential PET-MAD-S 1.6 (with VASP's single points, to correct its pressure), 6 runs (100 to 103 atoms): 3,034 to 3,644 s each on 4 vCPUs (Intel Xeon).", "r²SCAN+rVV10 relaxation in VASP, 6 runs (100 to 103 atoms): 368 to 3,049 s each on 16 vCPUs (AMD EPYC).", "r²SCAN response to a field in VASP, 4 runs (100 to 103 atoms): 1,483 to 2,791 s each on 16 vCPUs (AMD EPYC).", "r²SCAN response to a field in VASP (again, by damped steps, as the Born charges had missed their sum rule), 3 runs (100 to 103 atoms): 1,230 to 3,230 s each on 16 vCPUs (AMD EPYC, Intel Xeon).", "r²SCAN+rVV10 force constants in VASP, 4 runs (100 to 103 atoms): 491 to 1,132 s each on 16 vCPUs (AMD EPYC, Intel Xeon).", "r²SCAN+rVV10 elastic constants in VASP, 6 runs (100 to 103 atoms): 1,077 to 2,987 s each on 16 vCPUs (AMD EPYC, Intel Xeon).", "HSE06 levels in VASP, 4 runs (100 to 103 atoms): 187 to 316 s each on 16 vCPUs (AMD EPYC).", "r²SCAN optical spectrum in VASP, 4 runs (100 to 103 atoms): 395 to 961 s each on 16 vCPUs (AMD EPYC, Intel Xeon)."]}